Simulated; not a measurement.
{"material": "5 layers of WS₂, stacked as AbA BcB AbA BcB CbC", "series": ["5 layers of WS₂: the stacking changes"], "method": "Plane-wave PAW DFT in VASP, with static nuclei and a dipole correction, for a free-standing stack. It's relaxed in r²SCAN+rVV10 at 380 eV and 12×12 k-points, and again in each of rev-vdW-DF2, optB86b-vdW and LDA, on that method's own lattice. The lattice is the lone layer's. HSE06-D3(BJ) gives single points on the r²SCAN+rVV10 structures, at 350 eV and 6×6 k-points. Levels are generalised Kohn–Sham ones, on the mesh and the lines of symmetry, or for HSE06 on its mesh and at the main method's edges and valleys. Spin–orbit coupling is left out unless it's named, and starts with spin were tried in r²SCAN+rVV10. Each layer's type of structure is assumed, and it may never have been made in that form. The stacking is chosen, and keeps its threefold symmetry. It needn't be the lowest. The FFT grids are set by hand, so that compared runs share them, and VASP warns wherever one is under its accurate size.", "definitions": "A stacking's letters are its planes' sites from the bottom, with capitals for the anions and a space between layers. Two layers are parallel if the sites run the same way from the first plane of each to its second. The binding energy is against the layers alone on the same lattice, per area of one interface, and a spacing is between the facing planes of atoms. The potential's step is the electrostatic potential in the vacuum above less that below, and so is positive where the dipole points up. An electron's vacuum level is that much higher below than above. The polarisation is the dipole per area, which is ε₀ times the step. The moved electrons are those that cross the middle of a gap as the layers are put together.", "known_errors": ["Against measurements, r²SCAN+rVV10's mean absolute error, as a share of their mean, is 16% for the steps of BN's and four dichalcogenides' parallel stacks of 2 to 6 layers (chiefly Wang et al., arXiv:2108.07659, and Cao et al., arXiv:2407.20303; 14 values, mostly too low; 18% in changes between like cases, with 13 of 16 the right way; mark met); 0.3% for hexagonal layers' lattice constants, against their bulk crystals' (11 values, mostly too high; 2.2% in changes between like cases, with 53 of 53 the right way; mark met); 1.6% for the distances between layers' middles, against their bulk crystals' (13 values, mostly too high; 3.4% in changes between like cases, with 67 of 67 the right way; mark met). The marks are our own, and were set beforehand.", "r²SCAN+rVV10's steps are 10% off measured ones in bilayers and 20% in thicker stacks, for BN and dichalcogenides. It puts MoS₂'s above those of WS₂, MoSe₂ and WSe₂, where the one study of all four puts it lowest.", "The LDA has no long-range dispersion. Its binding energies in an early sample of bilayers differ from r²SCAN+rVV10's by 34% (144 cases, mostly below, and 50% at worst).", "Band edges and gaps weren't checked against measurements. These methods' gaps, HSE06's included, are usually under a free layer's quasiparticle gap."], "layers": [{"layer": "WS₂", "structure": "trigonal prismatic (H)", "r²SCAN+rVV10": {"own_lattice_constant_A": 3.173, "strain_percent": 0.0, "size_of_its_own_step_V": 0.0}}], "each_layer_against_the_one_below": ["parallel", "parallel", "parallel", "antiparallel"], "lattice_constant_A": {"r²SCAN+rVV10": 3.173, "rev-vdW-DF2": 3.17, "optB86b-vdW": 3.168, "LDA": 3.131}, "binding_energy_meV_per_A2": {"r²SCAN+rVV10": 22.42, "LDA": 12.24}, "spacings_from_the_bottom_A": {"r²SCAN+rVV10": [3.129, 3.12, 3.119, 3.136], "rev-vdW-DF2": [3.051, 3.05, 3.05, 3.056], "optB86b-vdW": [3.067, 3.066, 3.067, 3.075], "LDA": [2.936, 2.942, 2.942, 2.948]}, "potential's_step_mV": {"r²SCAN+rVV10": -54.1, "rev-vdW-DF2": -61.1, "optB86b-vdW": -57.5, "LDA": -79.8, "HSE06-D3(BJ)": -48.5}, "methods_agree_on_its_sign": "yes", "polarisation_pC_per_m": {"r²SCAN+rVV10": -0.479, "rev-vdW-DF2": -0.541, "optB86b-vdW": -0.509, "LDA": -0.707, "HSE06-D3(BJ)": -0.429}, "rise_of_the_mean_potential_at_the_atoms_from_each_layer_to_the_next_mV": {"r²SCAN+rVV10": [-46.1, 54.7, -55.4, -7.5], "rev-vdW-DF2": [-51.4, 60.0, -60.9, -8.9], "rev-vdW-DF2 with spin–orbit coupling": [-50.7, 59.3, -60.4, -9.1], "optB86b-vdW": [-48.8, 56.4, -57.3, -7.9], "LDA": [-65.6, 76.9, -78.4, -12.9], "HSE06": [-41.3, 48.9, -49.6, -6.8]}, "electrons_moved_up_across_each_gap_1e12_per_cm2": {"r²SCAN+rVV10": [1.66, -1.73, 1.72, 0.05]}, "gap_eV": {"r²SCAN+rVV10": 1.255, "rev-vdW-DF2": 1.08, "rev-vdW-DF2 with spin–orbit coupling": 0.959, "optB86b-vdW": 1.111, "LDA": 0.958, "HSE06": 1.691}, "valence_and_conduction_edges_against_the_vacuum_above_eV": {"r²SCAN+rVV10": [-5.343, -4.089], "rev-vdW-DF2": [-5.383, -4.303], "rev-vdW-DF2 with spin–orbit coupling": [-5.377, -4.418], "optB86b-vdW": [-5.351, -4.241], "LDA": [-5.309, -4.351], "HSE06": [-5.544, -3.853]}, "their_places": {"r²SCAN+rVV10": ["Γ, with 6%, 26%, 35%, 27% and 6% on the layers from the bottom", "0.53 of the way from Γ to K, with 9%, 20%, 37%, 24% and 9% on the layers from the bottom"], "rev-vdW-DF2 with spin–orbit coupling": ["Γ, with 6%, 26%, 34%, 27% and 6% on the layers from the bottom", "0.53 of the way from Γ to K, with 12%, 23%, 41%, 20% and 4% on the layers from the bottom"], "HSE06": ["Γ, with 6%, 26%, 35%, 26% and 6% on the layers from the bottom", "K, with 0%, 0%, 100%, 0% and 0% on the layers from the bottom"]}, "r²SCAN+rVV10_structure": {"cell_A": [[2.7482, -1.5867, 0.0], [2.7482, 1.5867, 0.0], [0.0, 0.0, 43.0]], "fractional_positions": {"S": "0.0000 0.0000 0.1727; 0.0000 0.0000 0.2455; 0.3333 0.3333 0.3182; 0.3333 0.3333 0.3910; 0.0000 0.0000 0.4636; 0.0000 0.0000 0.5364; 0.3333 0.3333 0.6089; 0.3333 0.3333 0.6817; 0.6667 0.6667 0.7546; 0.6667 0.6667 0.8274", "W": "0.3333 0.3333 0.2091; 0.6667 0.6667 0.3546; 0.3333 0.3333 0.5000; 0.6667 0.6667 0.6453; 0.3333 0.3333 0.7910"}}, "run_times": ["r²SCAN+rVV10 relaxation in VASP, 3 runs (3 atoms): 62 to 98 s each on 8 vCPUs (AMD EPYC).", "r²SCAN+rVV10 relaxation in VASP (15 atoms): 667 s on 16 vCPUs (Intel Xeon).", "r²SCAN+rVV10 single point and bands in VASP (15 atoms): 331 s on 32 vCPUs (Intel Xeon).", "rev-vdW-DF2 relaxation in VASP, 3 runs (3 to 15 atoms): 80 to 380 s each on 8 vCPUs (AMD EPYC).", "rev-vdW-DF2 single point and bands in VASP (15 atoms): 221 s on 16 vCPUs (Intel Xeon).", "rev-vdW-DF2 single point and bands with spin–orbit coupling in VASP (15 atoms): 1,281 s on 32 vCPUs (Intel Xeon).", "optB86b-vdW relaxation in VASP, 3 runs (3 to 15 atoms): 68 to 525 s each on 8 vCPUs (AMD EPYC).", "optB86b-vdW single point and bands in VASP (15 atoms): 192 s on 16 vCPUs (AMD EPYC).", "LDA relaxation in VASP, 3 runs (3 to 15 atoms): 35 to 1,037 s each on 8 vCPUs (AMD EPYC).", "LDA single point and bands in VASP (15 atoms): 208 s on 16 vCPUs (AMD EPYC).", "r²SCAN+rVV10 single points with spin in VASP (15 atoms): 1,586 s on 16 vCPUs (AMD EPYC).", "r²SCAN+rVV10 single points of the layers, together and alone, in VASP (15 atoms): 511 s on 16 vCPUs (AMD EPYC).", "HSE06-D3(BJ) single point in VASP (15 atoms): 897 s on 32 vCPUs (AMD EPYC)."]}